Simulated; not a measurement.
{"formula": "CaMg7Si8O24", "space_group": "P1", "property": "band gap", "method": {"name": "HSE06, without phonons or spin–orbit coupling, but for the values that name the coupling", "program": "dft"}, "structure": {"cell": {"a": 5.233, "b": 8.861, "c": 9.451, "alpha": 89.68, "beta": 76.83, "gamma": 89.92}, "sites": [["Ca", "1a", -0.0006, 0.0016, -0.0025], ["Mg", "1a", 0.4361, 0.4761, 0.5145], ["Mg", "1a", 0.4447, 0.1156, 0.5124], ["Mg", "1a", 0.4901, 0.8053, 0.0118], ["Mg", "1a", 0.4939, 0.4549, 0.0145], ["Mg", "1a", 0.9409, 0.9511, 0.5115], ["Mg", "1a", 0.943, 0.3112, 0.5122], ["Mg", "1a", 0.9936, 0.6188, 0.0101], ["Si", "1a", 0.1603, 0.3033, 0.81], ["Si", "1a", 0.2168, 0.6239, 0.3068], ["Si", "1a", 0.2393, 0.1243, 0.2232], ["Si", "1a", 0.2845, 0.7949, 0.7095], ["Si", "1a", 0.6565, 0.1192, 0.8031], ["Si", "1a", 0.7166, 0.8035, 0.3048], ["Si", "1a", 0.7339, 0.3099, 0.221], ["Si", "1a", 0.782, 0.6218, 0.7103], ["O", "1a", 0.1035, 0.6594, 0.6563], ["O", "1a", 0.164, 0.1251, 0.3983], ["O", "1a", 0.1725, 0.4632, 0.3845], ["O", "1a", 0.2143, 0.792, 0.8852], ["O", "1a", 0.2147, 0.4477, 0.8981], ["O", "1a", 0.2169, 0.9459, 0.6309], ["O", "1a", 0.2245, 0.308, 0.6347], ["O", "1a", 0.2786, 0.6239, 0.1312], ["O", "1a", 0.2827, 0.9639, 0.1473], ["O", "1a", 0.3464, 0.17, 0.8596], ["O", "1a", 0.4705, 0.6863, 0.3697], ["O", "1a", 0.4909, 0.2362, 0.1569], ["O", "1a", 0.6043, 0.757, 0.6538], ["O", "1a", 0.6582, 0.3071, 0.396], ["O", "1a", 0.6757, 0.9645, 0.3821], ["O", "1a", 0.6894, 0.9613, 0.8757], ["O", "1a", 0.711, 0.6171, 0.8868], ["O", "1a", 0.7145, 0.4734, 0.631], ["O", "1a", 0.7303, 0.1243, 0.6279], ["O", "1a", 0.7636, 0.4683, 0.1392], ["O", "1a", 0.7765, 0.7982, 0.1299], ["O", "1a", 0.852, 0.2402, 0.8656], ["O", "1a", 0.9718, 0.7416, 0.3679], ["O", "1a", 0.9939, 0.2027, 0.1638]], "relaxed_in": "r²SCAN", "starting_structure": "a calculated one from the Materials Project"}, "values": {"band_gap_eV": 6.72, "gap_type": "direct", "valence_top_at": "Γ", "conduction_bottom_at": "Γ", "least_direct_gap_eV": 6.72, "band_gap_with_spin_orbit_eV": 6.72}, "ground_state": {"method": "r²SCAN", "program": "dft", "energy_above_hull_meV_per_atom": 11, "band_gap_eV": 5.65, "magnetic_order": "none"}, "notes_on_the_results": {"notes": ["Spin–orbit coupling doesn't change the gap in r²SCAN on this structure, and so is taken not to change HSE06's."], "on_the_method": {"known_error": "In our tests on 19 crystals other than halides to which it gave over 6 eV, HSE06 missed the measured gap, mostly an edge of absorption, by 0.65 eV on average, and was usually too narrow."}}, "run_times": {"this_property": ["HSE06 single point with band energies (40 atoms, 16 k-points, bands at 4 k-points): 43 s on 16 vCPUs (AMD EPYC).", "r²SCAN+SOC single point with band energies (40 atoms, 24 k-points, with a search for the band edges over many further k-points): 3.0 min on 16 vCPUs (AMD EPYC).", "Together these used 59 vCPU-minutes.", "Of these, the runs added for a study of the band edges with spin–orbit coupling (methods run: r²SCAN+SOC) used 48 vCPU-minutes.", "A calculation may also rest on runs that weren't added for it."]}}